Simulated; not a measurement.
{"material": "amorphous B₀.₈Al₀.₂O₁.₅ on Si", "family": "amorphous insulators on silicon, germanium and other cubic channels", "design": {"channel": "Si", "host": "B", "guest": "Al", "share": 0.2, "nitrogen": 0}, "what": "one periodic stack of amorphous B₀.₈Al₀.₂O₁.₅ and Si(001), with two interfaces", "formula": "Al12B48O106Si88", "method": "A stack is periodic, with two abrupt interfaces on Si(001), and has no native oxide, interlayer, hydrogen or fixed charge. The insulator has just enough extra anions to take the electrons of the faces' cut bonds. The insulator was melted and quenched between the faces by the learned potential PET-MAD, with every mass set to 25 u, under restraints that keep the channel whole, its back bonds free of anions, the anions apart and the film unpolarised. Then r²SCAN relaxed it for up to about eight steps at one k-point, with the channel's inner planes held, and lined up the two sides by the potentials at their atoms. The insulator's edges are medians over 6 cells of the glass alone, which PET-MAD quenched and r²SCAN relaxed. They are from PBE0 with 1/ε∞ of exact exchange, in one snapshot of PET-MAD's zero-point and 300 K vibrations. The channel's edges are HSE06's at r²SCAN's lattice, with the valence edge raised as spin–orbit coupling raises r²SCAN's. The code is our DFT code, but for the channel's lattice and spin–orbit shift and the glass's ε∞, which are VASP's.", "check_against_measurements": {"summary": "This method failed its check, against internal photoemission from one group on 12 channels and photoemission from seven groups on silicon. Between channels, a change in the insulator's conduction edge over the channel's valence edge was 0.68 eV off (root mean square), where 0.5 was allowed and predicting no change gives 0.70. A change of insulator was 0.69 eV off for electrons, against 0.64, and 0.87 for holes, against 0.92. Without silica, both were about twice as far off as predicting no change. Against internal photoemission, the conduction edges of insulators other than silica lay 0.5 eV too low on silicon, on average, and 0.5 eV too high on germanium. Barriers for holes were 0.7 eV too high on average, and Al₂O₃'s and HfO₂'s on silicon 0.9 to 2.3 eV too high. Nine of the alloy channels weren't compared, SiGe among them. The channel's gap, which the barrier for electrons subtracts, is unchecked, as are the density, the permittivity and the bonds.", "properties": {}}, "caveats": ["The potential feels no long-range field, and it sets where the ions near the interface end up, and so the interface's dipole. Melting eight pairs again in r²SCAN moved their mean barriers by up to 0.7 eV, and the standard errors leave that out.", "A stack has a gap if r²SCAN gives it over 0.3 eV at its one k-point. The others are averaged in, and the mean is unsound if they are the majority.", "By our own rule, a cell is partly crystallised if its cations' strongest Bragg peak is over half a perfect crystal's. Glassy ones have 0.15 to 0.4 of it, and some lie between.", "The hybrid's gaps of these glasses can miss those of real films by about 2 eV either way. Silica's is 9.9 eV against a measured 8.9 (Afanas'ev and Stesmans, 2000)."], "this_stack": {"electron_barrier_ev": 1.751, "hole_barrier_ev": 6.448, "r2scan_gap_at_one_k_point_ev": 1.285}, "mean_of_all_stacks": {"electron_barrier_ev": 2.571, "hole_barrier_ev": 5.628, "percent_with_a_gap": 90.0}, "partly_crystallised": false, "strongest_bragg_peak_of_the_cations": 0.209, "mean_atom_of_the_channel_faces": {"bonds_to_insulator_anions": 2.0, "bonds_to_insulator_cations": 0.0, "bonds_along_the_face": 0.0, "share_with_under_four_bonds": 0.0}, "largest_force_left_ev_angstrom": 0.282, "quench_ps": 13.8, "structure_from_learned_potential": {"lattice_angstrom": [[10.88, 0.0, 0.0], [0.0, 10.88, 0.0], [0.0, 0.0, 35.307]], "sites_fractional": [["Si", 0.984, 0.9822, 0.3835], ["Si", 0.2757, 0.2732, 0.3843], ["Si", 0.0009, 0.5026, 0.3728], ["Si", 0.2028, 0.7028, 0.386], ["Si", 0.485, 0.988, 0.3911], ["Si", 0.7975, 0.2989, 0.3842], ["Si", 0.4836, 0.4793, 0.3828], ["Si", 0.78, 0.7745, 0.3836], ["Si", 0.1347, 0.3709, 0.3428], ["Si", 0.3763, 0.1197, 0.3486], ["Si", 0.1239, 0.8673, 0.3477], ["Si", 0.3673, 0.6214, 0.3478], ["Si", 0.6306, 0.3741, 0.3466], ["Si", 0.8779, 0.1312, 0.3479], ["Si", 0.6241, 0.88, 0.3501], ["Si", 0.8721, 0.6343, 0.3412], ["Si", 0.0024, 0.2474, 0.3073], ["Si", 0.249, 0.998, 0.3096], ["Si", 0.003, 0.7541, 0.3058], ["Si", 0.253, 0.5016, 0.3061], ["Si", 0.5024, 0.2456, 0.3093], ["Si", 0.748, 0.0043, 0.3098], ["Si", 0.4993, 0.7509, 0.3107], ["Si", 0.7465, 0.5014, 0.3068], ["Si", 0.125, 0.125, 0.2696], ["Si", 0.375, 0.375, 0.2696], ["Si", 0.125, 0.625, 0.2696], ["Si", 0.375, 0.875, 0.2696], ["Si", 0.625, 0.125, 0.2696], ["Si", 0.875, 0.375, 0.2696], ["Si", 0.625, 0.625, 0.2696], ["Si", 0.875, 0.875, 0.2696], ["Si", 0.0, 0.0, 0.2311], ["Si", 0.25, 0.25, 0.2311], ["Si", 0.0, 0.5, 0.2311], ["Si", 0.25, 0.75, 0.2311], ["Si", 0.5, 0.0, 0.2311], ["Si", 0.75, 0.25, 0.2311], ["Si", 0.5, 0.5, 0.2311], ["Si", 0.75, 0.75, 0.2311], ["Si", 0.125, 0.375, 0.1926], ["Si", 0.375, 0.125, 0.1926], ["Si", 0.125, 0.875, 0.1926], ["Si", 0.375, 0.625, 0.1926], ["Si", 0.625, 0.375, 0.1926], ["Si", 0.875, 0.125, 0.1926], ["Si", 0.625, 0.875, 0.1926], ["Si", 0.875, 0.625, 0.1926], ["Si", 0.0, 0.25, 0.1541], ["Si", 0.25, 0.0, 0.1541], ["Si", 0.0, 0.75, 0.1541], ["Si", 0.25, 0.5, 0.1541], ["Si", 0.5, 0.25, 0.1541], ["Si", 0.75, 0.0, 0.1541], ["Si", 0.5, 0.75, 0.1541], ["Si", 0.75, 0.5, 0.1541], ["Si", 0.125, 0.125, 0.1156], ["Si", 0.375, 0.375, 0.1156], ["Si", 0.125, 0.625, 0.1156], ["Si", 0.375, 0.875, 0.1156], ["Si", 0.625, 0.125, 0.1156], ["Si", 0.875, 0.375, 0.1156], ["Si", 0.625, 0.625, 0.1156], ["Si", 0.875, 0.875, 0.1156], ["Si", 0.9978, 0.9985, 0.0757], ["Si", 0.2544, 0.2475, 0.0762], ["Si", 0.9964, 0.4986, 0.0766], ["Si", 0.2536, 0.7523, 0.0778], ["Si", 0.4998, 0.9972, 0.0753], ["Si", 0.7541, 0.2488, 0.0752], ["Si", 0.5022, 0.4948, 0.0771], ["Si", 0.7552, 0.7507, 0.0759], ["Si", 0.1222, 0.3702, 0.0397], ["Si", 0.376, 0.1221, 0.0351], ["Si", 0.1296, 0.8743, 0.0387], ["Si", 0.3803, 0.6262, 0.0408], ["Si", 0.6263, 0.373, 0.0366], ["Si", 0.8756, 0.1213, 0.0343], ["Si", 0.6322, 0.8757, 0.0367], ["Si", 0.8799, 0.6266, 0.0359], ["Si", 0.0235, 0.2302, 0.9973], ["Si", 0.2259, 0.0173, 0.997], ["Si", 0.039, 0.7249, 0.9991], ["Si", 0.2361, 0.5147, 0.0058], ["Si", 0.5254, 0.2249, 0.997], ["Si", 0.732, 0.0154, 0.9934], ["Si", 0.5241, 0.7276, 0.0012], ["Si", 0.7289, 0.5224, 0.9991], ["O", 0.1504, 0.4926, 0.5502], ["Al", 0.3385, 0.5931, 0.7484], ["B", 0.9715, 0.1333, 0.5514], ["O", 0.4424, 0.5264, 0.7817], ["O", 0.3151, 0.7734, 0.9183], ["O", 0.8168, 0.7045, 0.9212], ["Al", 0.1003, 0.4008, 0.6638], ["O", 0.2213, 0.8586, 0.5828], ["O", 0.7323, 0.6979, 0.4198], ["O", 0.1254, 0.1177, 0.7048], ["O", 0.6224, 0.6224, 0.9851], ["O", 0.846, 0.6052, 0.6303], ["O", 0.7597, 0.6117, 0.6929], ["B", 0.9785, 0.6973, 0.5612], ["B", 0.6472, 0.1036, 0.8374], ["B", 0.0045, 0.0813, 0.7032], ["Al", 0.4854, 0.6237, 0.4897], ["B", 0.0357, 0.0036, 0.809], ["O", 0.2128, 0.2891, 0.5695], ["B", 0.7501, 0.2709, 0.4634], ["B", 0.8196, 0.0762, 0.7912], ["O", 0.3165, 0.5752, 0.8565], ["O", 0.3821, 0.3736, 0.3976], ["B", 0.3731, 0.8478, 0.7476], ["O", 0.4005, 0.885, 0.412], ["O", 0.903, 0.4051, 0.393], ["Al", 0.1355, 0.8792, 0.543], ["B", 0.5648, 0.4976, 0.7717], ["O", 0.7635, 0.1414, 0.7635], ["B", 0.27, 0.5694, 0.6198], ["O", 0.6496, 0.5101, 0.8001], ["O", 0.3572, 0.4326, 0.5439], ["O", 0.1909, 0.9417, 0.5002], ["O", 0.3673, 0.0308, 0.847], ["Al", 0.2501, 0.7161, 0.878], ["O", 0.8448, 0.3356, 0.4796], ["B", 0.3608, 0.7938, 0.4371], ["O", 0.2029, 0.673, 0.6199], ["O", 0.7246, 0.2545, 0.7077], ["O", 0.3403, 0.8404, 0.7103], ["O", 0.5394, 0.4552, 0.8562], ["B", 0.8283, 0.6888, 0.7161], ["O", 0.6993, 0.7658, 0.869], ["B", 0.3136, 0.2181, 0.5821], ["O", 0.5773, 0.0974, 0.6484], ["Al", 0.885, 0.8474, 0.9321], ["B", 0.1026, 0.204, 0.7866], ["B", 0.004, 0.5475, 0.7239], ["O", 0.9692, 0.9739, 0.6863], ["O", 0.3621, 0.2355, 0.6161], ["O", 0.0972, 0.7466, 0.873], ["O", 0.7865, 0.8017, 0.7254], ["B", 0.1265, 0.1329, 0.4382], ["B", 0.0181, 0.8609, 0.6791], ["O", 0.6812, 0.9451, 0.6848], ["B", 0.8583, 0.4641, 0.8745], ["B", 0.413, 0.1498, 0.849], ["B", 0.8869, 0.3935, 0.9449], ["O", 0.9522, 0.7552, 0.595], ["B", 0.3805, 0.373, 0.9495], ["O", 0.9489, 0.9024, 0.89], ["O", 0.1154, 0.1371, 0.4771], ["O", 0.0844, 0.4726, 0.8185], ["O", 0.8812, 0.8794, 0.3974], ["B", 0.9037, 0.301, 0.5117], ["O", 0.9994, 0.8019, 0.9633], ["O", 0.0566, 0.0434, 0.5382], ["O", 0.7881, 0.9532, 0.9562], ["O", 0.4018, 0.2646, 0.5004], ["B", 0.7665, 0.6748, 0.8887], ["O", 0.1681, 0.2557, 0.7568], ["Al", 0.3414, 0.4092, 0.6799], ["O", 0.7525, 0.0696, 0.8263], ["B", 0.8016, 0.1859, 0.7283], ["O", 0.2897, 0.8529, 0.6461], ["B", 0.1685, 0.226, 0.7197], ["B", 0.3465, 0.837, 0.9491], ["O", 0.0079, 0.5005, 0.6883], ["O", 0.9627, 0.308, 0.9619], ["O", 0.0348, 0.7615, 0.5341], ["O", 0.0125, 0.2692, 0.805], ["O", 0.4514, 0.802, 0.9684], ["Al", 0.5092, 0.2328, 0.6352], ["O", 0.5649, 0.5574, 0.4128], ["O", 0.2377, 0.4661, 0.6411], ["O", 0.3549, 0.4048, 0.9143], ["O", 0.3334, 0.8078, 0.8403], ["O", 0.2256, 0.5998, 0.7848], ["B", 0.646, 0.6226, 0.4364], ["O", 0.2821, 0.941, 0.9609], ["O", 0.5431, 0.0799, 0.4222], ["O", 0.9847, 0.3766, 0.5295], ["Al", 0.6303, 0.3771, 0.6981], ["O", 0.1261, 0.1253, 0.9829], ["O", 0.0263, 0.3036, 0.6344], ["B", 0.0226, 0.4833, 0.5448], ["O", 0.0558, 0.0513, 0.4184], ["O", 0.6277, 0.1222, 0.983], ["B", 0.1246, 0.5245, 0.7859], ["B", 0.4023, 0.1501, 0.521], ["B", 0.7247, 0.3576, 0.6212], ["O", 0.3597, 0.1355, 0.5565], ["O", 0.9319, 0.6465, 0.7333], ["O", 0.6587, 0.2214, 0.4838], ["O", 0.7476, 0.2551, 0.4249], ["O", 0.3752, 0.5592, 0.5981], ["O", 0.5157, 0.0622, 0.7116], ["B", 0.1225, 0.043, 0.5023], ["O", 0.1239, 0.0857, 0.7964], ["B", 0.5189, 0.984, 0.7415], ["O", 0.9238, 0.0131, 0.7893], ["B", 0.9157, 0.7117, 0.6294], ["Al", 0.3868, 0.4198, 0.8676], ["O", 0.5356, 0.8864, 0.8457], ["O", 0.6163, 0.3179, 0.6094], ["B", 0.5921, 0.0368, 0.6807], ["O", 0.9715, 0.1617, 0.5882], ["B", 0.2526, 0.8416, 0.6829], ["O", 0.549, 0.1522, 0.8481], ["B", 0.2382, 0.7974, 0.615], ["O", 0.1318, 0.8286, 0.6923], ["O", 0.3603, 0.2596, 0.8503], ["O", 0.5405, 0.6669, 0.8345], ["B", 0.5897, 0.5371, 0.8336], ["B", 0.5937, 0.7729, 0.8502], ["O", 0.6361, 0.6159, 0.4738], ["O", 0.4552, 0.0596, 0.5012], ["Al", 0.5427, 0.1313, 0.4676], ["O", 0.8973, 0.182, 0.5241], ["O", 0.905, 0.4153, 0.9071], ["O", 0.4256, 0.7497, 0.4659], ["O", 0.1399, 0.6158, 0.987], ["O", 0.0731, 0.4945, 0.7517], ["O", 0.6205, 0.9123, 0.7487], ["O", 0.9458, 0.7744, 0.6614], ["B", 0.3987, 0.3893, 0.5054], ["O", 0.2053, 0.2144, 0.4214], ["O", 0.7221, 0.4405, 0.655], ["B", 0.9421, 0.2645, 0.61], ["O", 0.9484, 0.575, 0.5556], ["O", 0.3179, 0.4287, 0.9785], ["O", 0.7776, 0.5614, 0.8706], ["O", 0.0954, 0.5986, 0.395], ["O", 0.2109, 0.3147, 0.6935], ["O", 0.7935, 0.452, 0.9634], ["O", 0.3399, 0.5437, 0.704], ["O", 0.5919, 0.4637, 0.7364], ["O", 0.8316, 0.3239, 0.6048], ["O", 0.4679, 0.2847, 0.9582], ["B", 0.0337, 0.8534, 0.867], ["Al", 0.3748, 0.6594, 0.8157], ["B", 0.7844, 0.5552, 0.6598], ["O", 0.3872, 0.7402, 0.7669], ["B", 0.41, 0.9106, 0.8442], ["B", 0.2305, 0.4005, 0.5555], ["O", 0.0635, 0.9147, 0.8329], ["O", 0.4245, 0.4734, 0.4805], ["O", 0.2486, 0.7419, 0.4278], ["O", 0.4142, 0.9578, 0.7622], ["B", 0.4051, 0.5515, 0.561], ["O", 0.4668, 0.6262, 0.5394], ["B", 0.996, 0.3821, 0.822], ["O", 0.8918, 0.4031, 0.8418], ["O", 0.9191, 0.1631, 0.7159], ["O", 0.4864, 0.3379, 0.6749], ["B", 0.6974, 0.8856, 0.7186]]}, "structure_after_r2scan": {"lattice_angstrom": [[10.88, 0.0, 0.0], [0.0, 10.88, 0.0], [0.0, 0.0, 35.307]], "sites_fractional": [["Si", 0.9798, 0.9784, 0.3848], ["Si", 0.2745, 0.272, 0.385], ["Si", 0.0013, 0.5017, 0.375], ["Si", 0.2014, 0.7008, 0.387], ["Si", 0.4858, 0.9872, 0.3876], ["Si", 0.7974, 0.3002, 0.3855], ["Si", 0.4811, 0.4774, 0.385], ["Si", 0.7758, 0.772, 0.3848], ["Si", 0.1338, 0.3712, 0.344], ["Si", 0.3767, 0.1232, 0.3481], ["Si", 0.1219, 0.8658, 0.349], ["Si", 0.3659, 0.6193, 0.3491], ["Si", 0.6309, 0.377, 0.3481], ["Si", 0.877, 0.1309, 0.3494], ["Si", 0.6245, 0.8759, 0.3492], ["Si", 0.8723, 0.633, 0.3431], ["Si", 0.002, 0.2468, 0.308], ["Si", 0.248, 0.9972, 0.3099], ["Si", 0.0016, 0.7529, 0.3064], ["Si", 0.2523, 0.5004, 0.3066], ["Si", 0.5039, 0.2486, 0.3092], ["Si", 0.7484, 0.0039, 0.3098], ["Si", 0.4976, 0.748, 0.3104], ["Si", 0.7472, 0.5023, 0.3074], ["Si", 0.125, 0.125, 0.2696], ["Si", 0.375, 0.375, 0.2696], ["Si", 0.125, 0.625, 0.2696], ["Si", 0.375, 0.875, 0.2696], ["Si", 0.625, 0.125, 0.2696], ["Si", 0.875, 0.375, 0.2696], ["Si", 0.625, 0.625, 0.2696], ["Si", 0.875, 0.875, 0.2696], ["Si", 0.0, 0.0, 0.2311], ["Si", 0.25, 0.25, 0.2311], ["Si", 0.0, 0.5, 0.2311], ["Si", 0.25, 0.75, 0.2311], ["Si", 0.5, 0.0, 0.2311], ["Si", 0.75, 0.25, 0.2311], ["Si", 0.5, 0.5, 0.2311], ["Si", 0.75, 0.75, 0.2311], ["Si", 0.125, 0.375, 0.1926], ["Si", 0.375, 0.125, 0.1926], ["Si", 0.125, 0.875, 0.1926], ["Si", 0.375, 0.625, 0.1926], ["Si", 0.625, 0.375, 0.1926], ["Si", 0.875, 0.125, 0.1926], ["Si", 0.625, 0.875, 0.1926], ["Si", 0.875, 0.625, 0.1926], ["Si", 0.0, 0.25, 0.1541], ["Si", 0.25, 0.0, 0.1541], ["Si", 0.0, 0.75, 0.1541], ["Si", 0.25, 0.5, 0.1541], ["Si", 0.5, 0.25, 0.1541], ["Si", 0.75, 0.0, 0.1541], ["Si", 0.5, 0.75, 0.1541], ["Si", 0.75, 0.5, 0.1541], ["Si", 0.125, 0.125, 0.1156], ["Si", 0.375, 0.375, 0.1156], ["Si", 0.125, 0.625, 0.1156], ["Si", 0.375, 0.875, 0.1156], ["Si", 0.625, 0.125, 0.1156], ["Si", 0.875, 0.375, 0.1156], ["Si", 0.625, 0.625, 0.1156], ["Si", 0.875, 0.875, 0.1156], ["Si", 0.9963, 0.0004, 0.076], ["Si", 0.253, 0.2488, 0.0767], ["Si", 0.9951, 0.4996, 0.0773], ["Si", 0.2525, 0.7536, 0.0782], ["Si", 0.4984, 0.999, 0.0758], ["Si", 0.7531, 0.2493, 0.0756], ["Si", 0.5004, 0.4961, 0.0778], ["Si", 0.7539, 0.7521, 0.0766], ["Si", 0.1204, 0.3721, 0.0407], ["Si", 0.375, 0.1254, 0.0356], ["Si", 0.1278, 0.8763, 0.0395], ["Si", 0.3778, 0.6264, 0.0414], ["Si", 0.623, 0.3729, 0.0378], ["Si", 0.8733, 0.1231, 0.0342], ["Si", 0.6304, 0.8774, 0.0378], ["Si", 0.8784, 0.6284, 0.0371], ["Si", 0.0216, 0.2346, 0.9987], ["Si", 0.2234, 0.0219, 0.9993], ["Si", 0.0375, 0.7258, 0.001], ["Si", 0.2338, 0.5151, 0.0072], ["Si", 0.524, 0.2273, 0.9977], ["Si", 0.7288, 0.0154, 0.9947], ["Si", 0.522, 0.7296, 0.0036], ["Si", 0.725, 0.5243, 0.0024], ["O", 0.1091, 0.5313, 0.556], ["Al", 0.3289, 0.5817, 0.7559], ["B", 0.9601, 0.1617, 0.5533], ["O", 0.4544, 0.5526, 0.7882], ["O", 0.3079, 0.774, 0.9225], ["O", 0.8198, 0.6972, 0.9203], ["Al", 0.0792, 0.4355, 0.6666], ["O", 0.1878, 0.8878, 0.5915], ["O", 0.7185, 0.6978, 0.4208], ["O", 0.0783, 0.1502, 0.7008], ["O", 0.6206, 0.6247, 0.9869], ["O", 0.7983, 0.6218, 0.6362], ["O", 0.7119, 0.624, 0.6984], ["B", 0.9367, 0.7264, 0.5682], ["B", 0.61, 0.0443, 0.8364], ["B", 0.9578, 0.1126, 0.7032], ["Al", 0.4625, 0.6752, 0.4918], ["B", 0.0039, 0.9926, 0.8039], ["O", 0.191, 0.3326, 0.5712], ["B", 0.7326, 0.279, 0.4644], ["B", 0.7809, 0.0431, 0.7887], ["O", 0.3301, 0.6001, 0.8561], ["O", 0.3819, 0.3696, 0.4008], ["B", 0.3025, 0.8392, 0.7558], ["O", 0.3834, 0.8946, 0.4064], ["O", 0.9043, 0.4042, 0.3963], ["Al", 0.1083, 0.9059, 0.55], ["B", 0.5703, 0.503, 0.7794], ["O", 0.7175, 0.1076, 0.7615], ["B", 0.2451, 0.6057, 0.625], ["O", 0.6644, 0.513, 0.8058], ["O", 0.3176, 0.4899, 0.5449], ["O", 0.1727, 0.9511, 0.5068], ["O", 0.363, 0.063, 0.8517], ["Al", 0.2531, 0.7303, 0.8801], ["O", 0.813, 0.3574, 0.483], ["B", 0.3516, 0.8162, 0.4357], ["O", 0.1713, 0.7034, 0.6295], ["O", 0.6735, 0.2377, 0.7097], ["O", 0.253, 0.8191, 0.7212], ["O", 0.5525, 0.4877, 0.8636], ["B", 0.7798, 0.703, 0.7213], ["O", 0.6918, 0.7872, 0.8755], ["B", 0.2939, 0.2587, 0.5798], ["O", 0.5208, 0.0954, 0.6525], ["Al", 0.8836, 0.8459, 0.934], ["B", 0.0617, 0.1964, 0.7851], ["B", 0.959, 0.5636, 0.7286], ["O", 0.9128, 0.0107, 0.6849], ["O", 0.3362, 0.2587, 0.6153], ["O", 0.1026, 0.7545, 0.8699], ["O", 0.7299, 0.8108, 0.733], ["B", 0.1208, 0.1316, 0.4385], ["B", 0.9481, 0.8912, 0.6829], ["O", 0.6238, 0.9471, 0.6906], ["B", 0.8458, 0.4623, 0.8765], ["B", 0.4293, 0.1757, 0.8471], ["B", 0.8834, 0.399, 0.9478], ["O", 0.9038, 0.779, 0.6025], ["B", 0.3817, 0.3811, 0.9501], ["O", 0.9437, 0.8954, 0.8904], ["O", 0.1058, 0.1434, 0.4781], ["O", 0.0608, 0.4421, 0.8196], ["O", 0.8764, 0.8771, 0.4], ["B", 0.8783, 0.3281, 0.5138], ["O", 0.9976, 0.7987, 0.964], ["O", 0.0432, 0.0691, 0.5417], ["O", 0.7837, 0.9487, 0.9573], ["O", 0.3374, 0.3302, 0.4983], ["B", 0.7549, 0.6863, 0.89], ["O", 0.125, 0.2631, 0.7576], ["Al", 0.3208, 0.4279, 0.6836], ["O", 0.7196, 0.015, 0.8219], ["B", 0.7554, 0.1767, 0.7308], ["O", 0.2198, 0.8899, 0.6581], ["B", 0.1292, 0.2482, 0.7197], ["B", 0.3438, 0.841, 0.9524], ["O", 0.989, 0.5334, 0.6925], ["O", 0.9635, 0.3137, 0.9618], ["O", 0.9997, 0.7943, 0.5436], ["O", 0.9697, 0.2494, 0.8064], ["O", 0.4503, 0.8067, 0.9707], ["Al", 0.4747, 0.2384, 0.6383], ["O", 0.555, 0.5484, 0.4188], ["O", 0.2216, 0.4996, 0.6469], ["O", 0.3639, 0.4214, 0.9148], ["O", 0.3484, 0.837, 0.848], ["O", 0.1997, 0.5284, 0.776], ["B", 0.629, 0.6304, 0.439], ["O", 0.2808, 0.9462, 0.9629], ["O", 0.5525, 0.061, 0.4221], ["O", 0.949, 0.4109, 0.533], ["Al", 0.5974, 0.3743, 0.7036], ["O", 0.1237, 0.1293, 0.9843], ["O", 0.0074, 0.3439, 0.6355], ["B", 0.9832, 0.5173, 0.5489], ["O", 0.0494, 0.0459, 0.4212], ["O", 0.6253, 0.123, 0.9834], ["B", 0.0879, 0.4888, 0.7843], ["B", 0.3614, 0.2148, 0.5134], ["B", 0.7, 0.3638, 0.6275], ["O", 0.3447, 0.1912, 0.5514], ["O", 0.887, 0.6648, 0.7365], ["O", 0.6405, 0.2238, 0.4838], ["O", 0.7436, 0.2579, 0.4267], ["O", 0.3424, 0.6056, 0.6005], ["O", 0.4477, 0.0543, 0.7145], ["B", 0.1101, 0.0559, 0.5047], ["O", 0.0906, 0.0777, 0.7913], ["B", 0.4474, 0.9755, 0.7441], ["O", 0.8949, 0.9997, 0.7833], ["B", 0.8581, 0.7345, 0.6353], ["Al", 0.3989, 0.4424, 0.8689], ["O", 0.5439, 0.9366, 0.8508], ["O", 0.5948, 0.3161, 0.6168], ["B", 0.5324, 0.0355, 0.6849], ["O", 0.9597, 0.1944, 0.5902], ["B", 0.1758, 0.8566, 0.6929], ["O", 0.5548, 0.1538, 0.8379], ["B", 0.1939, 0.8308, 0.6246], ["O", 0.0536, 0.8532, 0.7002], ["O", 0.3845, 0.2888, 0.8488], ["O", 0.5575, 0.7302, 0.8269], ["B", 0.6474, 0.5216, 0.8438], ["B", 0.6037, 0.8101, 0.8503], ["O", 0.6102, 0.6457, 0.4764], ["O", 0.4046, 0.1264, 0.4908], ["Al", 0.5324, 0.1317, 0.4636], ["O", 0.887, 0.2083, 0.5258], ["O", 0.8954, 0.433, 0.9094], ["O", 0.4144, 0.806, 0.4683], ["O", 0.1372, 0.6165, 0.9888], ["O", 0.9924, 0.4933, 0.7588], ["O", 0.5453, 0.8994, 0.7516], ["O", 0.8719, 0.8041, 0.6671], ["B", 0.349, 0.4512, 0.5038], ["O", 0.2015, 0.21, 0.4217], ["O", 0.6935, 0.4456, 0.6622], ["B", 0.9249, 0.2942, 0.6121], ["O", 0.9058, 0.6056, 0.5608], ["O", 0.3101, 0.4285, 0.9782], ["O", 0.7562, 0.5651, 0.8685], ["O", 0.095, 0.5969, 0.3983], ["O", 0.1818, 0.3428, 0.6972], ["O", 0.7896, 0.4524, 0.9665], ["O", 0.3574, 0.551, 0.7102], ["O", 0.5891, 0.4498, 0.7458], ["O", 0.8072, 0.3402, 0.6103], ["O", 0.4682, 0.2917, 0.9589], ["B", 0.0246, 0.8517, 0.8653], ["Al", 0.4065, 0.6881, 0.8205], ["B", 0.7405, 0.5674, 0.6657], ["O", 0.3287, 0.7362, 0.7769], ["B", 0.4058, 0.9466, 0.8504], ["B", 0.1985, 0.446, 0.5578], ["O", 0.0328, 0.9089, 0.8293], ["O", 0.3772, 0.5398, 0.4813], ["O", 0.2509, 0.7424, 0.4289], ["O", 0.3438, 0.9541, 0.7658], ["B", 0.371, 0.602, 0.5625], ["O", 0.4396, 0.6747, 0.5424], ["B", 0.965, 0.3625, 0.8236], ["O", 0.865, 0.3933, 0.845], ["O", 0.8796, 0.1866, 0.7225], ["O", 0.4557, 0.3408, 0.6792], ["B", 0.6344, 0.8855, 0.7241]]}, "definitions": "The barrier for holes is the channel's valence edge less the insulator's, and that for electrons is the insulator's conduction edge less the channel's. By our own rule, the glass's valence edge passes over one filled level for every 20 anions, which in oxides usually puts it 0.2 to 0.7 eV under the highest, and with nitrogen can put it further. Its conduction edge passes over up to as many empty levels that are spread over fewer than ten atoms.", "run_times": ["r²SCAN and HSE06 on the channel's crystal in our DFT code (8 atoms): 26 s on 16 vCPUs (Intel Xeon).", "melt, quench and vibrations of the glass with PET-MAD, 6 runs (125 atoms): 2,141 to 2,921 s each on 4 vCPUs (AMD EPYC).", "r²SCAN relaxation of the glass in our DFT code, 6 runs (125 atoms): 354 to 1,582 s each on 16 vCPUs (AMD EPYC, Intel Xeon).", "levels of the glass in our DFT code, once with HSE06 and twice with dielectric-dependent PBE0, 6 runs (125 atoms): 179 to 398 s each on 16 vCPUs (AMD EPYC, Intel Xeon).", "melt and quench of the insulator on the channel with PET-MAD, 10 runs (254 atoms): 858 to 1,445 s each on 16 vCPUs (AMD EPYC, Intel Xeon).", "r²SCAN relaxation of the stack in our DFT code, 10 runs (254 atoms): 155 to 271 s each on 16 vCPUs (AMD EPYC, Intel Xeon)."]}